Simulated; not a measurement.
{"formula": "Sc2Ag2Al", "space_group": "Cmmm", "property": "electric field gradients and quadrupole couplings", "method": {"name": "r²SCAN", "program": "dft", "known_error": "In our tests on 74 crystals, none a known magnet or with a U, 83 quadrupole couplings lay typically 10% from the measured ones, but small ones can be far off, and in four salts with nearly degenerate d orbitals Fe's Mössbauer splittings were mostly 1.6 to 3 times too large."}, "notes": ["The gradients are for atoms at rest. Vzz is the tensor's principal value of largest size. A coupling is the size of eQVzz/h, for the isotope's tabulated quadrupole moment Q (Stone, IAEA, INDC(NDS)-0833, 2021).", "The gradients are those of the magnetic state, whose order, uneven filling of the orbitals or slight distortion can give a site a gradient or an asymmetry that the structure's symmetry forbids. Where it makes a site's atoms differ, the largest is given. An NQR line leaves out the hyperfine field of that order, which would split it."], "caution": "Some of these results are doubtful; see the notes after them.", "values": {"sites": {"Sc": {"Vzz_1e21_V_per_m2": -0.68, "asymmetry": 0.94, "isotope": "45Sc", "quadrupole_coupling_size_MHz": 3.63, "highest_NQR_line_MHz": 0.705}, "Ag": {"Vzz_1e21_V_per_m2": 10.6, "asymmetry": 0.37}, "Al": {"Vzz_1e21_V_per_m2": 1.97, "asymmetry": 0.28, "Vzz_axis": "along c", "isotope": "27Al", "quadrupole_coupling_size_MHz": 6.97, "highest_NQR_line_MHz": 2.06}}}, "structure": {"cell": {"a": 4.395, "b": 13.981, "c": 3.143}, "sites": [["Sc", "4i", 0, 0.1116, 0], ["Ag", "4j", 0, 0.3068, 0.5], ["Al", "2c", 0.5, 0, 0.5]], "relaxed_in": "r²SCAN", "starting_structure": "a calculated one from the Alexandria database"}, "ground_state": {"method": "r²SCAN", "program": "dft", "energy_above_hull_meV_per_atom": 73, "magnetic_order": "ferromagnetic", "kind_of_order_is_decided_in_this_method": false}, "notes_on_the_results": {"notes": ["By Löwdin's projections, Al's p orbital along the axis of Vzz holds 0.78 electrons, and the two across it 1.02 each on average. These counts move charge from anions to cations, so they compare only between sites with like neighbours, and to about 0.03 electron. In our tests such counts followed large changes of a gradient, but not always those of about 10%.", "At Sc and Ag, a coarser mesh of k-points may change the gradient by up to a quarter, or by 0.04 × 10²¹ V/m² where it is small.", "Where the asymmetry is near 1, Vzz's sign and axis say little.", "The remaining notes are on the crystal's structure and ground state.", "The magnetic order is undecided, since the lowest states are too close to rank with confidence. DFT often gives a metal weak moments that the real one lacks, so this one's may not be real."]}, "run_times": {"this_property": ["r²SCAN single point with electric field gradients, 2 runs (5 atoms, spin-polarised): 25 s (1,950 k-points) and 49 s (4,116 k-points) on 16 vCPUs (AMD EPYC).", "r²SCAN single point (5 atoms, 936 k-points, spin-polarised): 73 s on 4 vCPUs (AMD EPYC).", "Together these used 25 vCPU-minutes."]}}